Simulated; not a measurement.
{"formula": "ZnPtF6", "space_group": "R-3", "property": "band gap under pressure", "method": {"name": "r²SCAN, from cells of slightly less and more volume with the shape and atoms relaxed, at 0 K", "program": "dft", "known_error": "In our tests of r²SCAN on nine mostly stiff crystals without moments, the gap's dE/d ln V was on average 1.0 eV from the measured one and its dE/dP 7 meV per GPa, though a soft crystal's error per GPa can be many times that."}, "notes": ["The slopes leave out spin–orbit coupling, which can change them.", "The remaining notes are on the crystal's structure and ground state.", "In our tests on compounds of Rh, Ir, Pd, Pt or Au with oxygen or a halogen, the gap in r²SCAN was typically 30 to 50% narrower than HSE06's, which may itself be too wide.", "With spin–orbit coupling a gap in r²SCAN is usually too narrow, so it needn't be nearer the real one than the gap without."], "values": {"gap_slope_with_pressure_meV_per_GPa": 54.8, "gap_slope_with_log_volume_eV": -2.13, "least_direct_gap_slope_with_log_volume_eV": -2.13, "hydrostatic_bulk_modulus_GPa": 38.9}, "structure": {"cell": {"a": 4.971, "c": 13.79}, "sites": [["Zn", "3a", 0, 0, 0], ["Pt", "3b", 0, 0, 0.5], ["F", "18f", 0.0084, 0.3556, 0.2488]], "relaxed_in": "r²SCAN", "starting_structure": "a measured one from the Crystallography Open Database"}, "ground_state": {"method": "r²SCAN", "program": "dft", "energy_above_hull_meV_per_atom": 0, "band_gap_eV": 2.71, "band_gap_with_spin_orbit_eV": 2.6, "magnetic_order": "none"}, "notes_on_the_results": {"notes": ["With 2% less and more volume (steps of 0.02 in ln V), and the shape and atoms relaxed, the pressure changes by +0.85 and −0.71 GPa, which is a bulk modulus of 38.9 GPa. Each 1% of volume changes a by 0.51% and c by −0.01%.", "The r²SCAN gap changes by +42 meV when squeezed and by −44 meV when stretched, so dE/d ln V is −2.13 eV and dE/dP is 54.8 meV per GPa.", "The gap stays direct, so the least direct gap has nearly the same slope."]}, "run_times": {"this_property": ["r²SCAN relaxation in a fixed cell, 7 runs (8 atoms, 432 k-points): from 4 s (2 steps) to 10 s (3 steps) on 16 vCPUs (AMD EPYC), summing to 49 s.", "r²SCAN single point with band energies, 3 runs (8 atoms, bands at 40 k-points): from 5 s (100 k-points) to 5 s (98 k-points) on 4 vCPUs (AMD EPYC), summing to 15 s.", "Together these used 14 vCPU-minutes."]}}